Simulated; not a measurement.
{"formula": "CsTlSiSeS2", "space_group": "C2/m", "property": "Bader charges", "method": {"name": "r²SCAN+rVV10, with Bader's analysis of the density", "program": "our DFT code", "known_error": "In our tests on over 100 crystals, our DFT code's and VASP's mean charges of an element differed by 0.01 e in the median, and by about 0.3 e at most, in perchlorates, where our DFT code's match a calculation with all the electrons."}, "notes": ["Sites are numbered by element in the order of the structure's list, and are given only where an element's atoms differ by 0.05 e or more.", "A Bader charge is not an oxidation state: in a salt it's usually smaller, and in an alloy it also counts how the atoms share the space.", "Our own script averages the atoms' charges, and gives any maximum of the density on a bond between two like atoms of a non-metal or metalloid to those atoms.", "The values leave out spin–orbit coupling.", "The remaining notes are on the crystal's structure and ground state.", "The gap in r²SCAN+rVV10 is typically 20 to 30% too narrow, by our tests."], "values": {"mean_charges_e": {"Cs": 0.82, "Tl": 0.57, "Si": 2.57, "Se": -1.19, "S": -1.39}, "charges_of_unlike_sites_e": {"S1": -1.42, "S2": -1.35}, "mean_basin_volumes_Å3": {"Cs": 37.8, "Tl": 33.3, "Si": 6.5, "Se": 38.8, "S": 33.3}}, "structure": {"cell": {"a": 13.633, "b": 6.898, "c": 9.928, "beta": 128.33}, "sites": [["Cs", "4i", 0.2156, 0, 0.8385], ["Tl", "4i", 0.4057, 0, 0.6165], ["Si", "4i", 0.1152, 0, 0.1815], ["Se", "4i", 0.1166, 0, 0.4075], ["S", "4g", 0, 0.2333, 0], ["S", "4i", 0.2942, 0, 0.2511]], "relaxed_in": "r²SCAN+rVV10", "starting_structure": "a calculated one from the Open Quantum Materials Database"}, "ground_state": {"method": "r²SCAN+rVV10", "program": "our DFT code", "energy_above_hull_meV_per_atom": 0, "magnetic_order": "none"}, "run_times": {"this_property": ["Our DFT code, r²SCAN+rVV10 single point with Bader charges (12 atoms, 108 k-points): 32 s on 16 vCPUs (Intel Xeon)."]}}